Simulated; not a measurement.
{"material": "amorphous Al₂Hf₂O₇ on monolayer MoS₂", "family": "amorphous insulators on monolayer channels", "design": {"channel": "MoS2", "host": "Hf", "guest": "Al", "share": 0.5, "nitrogen": 0}, "what": "one cell of amorphous Al₂Hf₂O₇", "formula": "Al20Hf20O70", "method": "Quenched from the melt with the learned potential PET-MAD, which also gave the vibrations, and relaxed with its cell in r²SCAN (our DFT code). The gap with vibrations is from one snapshot, so its difference from the gap at rest is noisy. A gap is at Γ. It passes over one filled level for every 20 anions, and up to as many empty ones that are spread over fewer than ten atoms. The optical permittivity is from r²SCAN in VASP.", "check_against_measurements": {"summary": "This method failed its check, against 20 barriers for holes by photoemission on MoS₂ and WS₂ of one or more layers. A change of insulator was 1.31 eV off (root mean square), where 0.5 was allowed and predicting no change gives 1.28. The values were 1.0 eV off, and the worst, one each of TiO₂ and ZnO, 2.5 eV. Three changes of channel on silica were 0.95 eV off, against 0.57. Six conduction edges by internal photoemission were from 0.4 eV too low to 1.4 eV too high. These figures are from before hydrogen was tethered to the anions in the melt. The channel's gap, which the barrier for electrons subtracts, is unchecked, as are the density, the permittivity and the bonds.", "properties": {}}, "caveats": ["By our own rule, a cell is partly crystallised if its cations' strongest Bragg peak is over half a perfect crystal's. Glassy ones have 0.15 to 0.4 of it, and some lie between.", "The hybrid's gaps of these glasses can miss those of real films by about 2 eV either way. Silica's is 9.9 eV against a measured 8.9 (Afanas'ev and Stesmans, 2000)."], "quench_ps": 14.7, "partly_crystallised": false, "density_g_cm3": 6.527, "optical_permittivity_zz": 3.569, "gap_ev": {"r2scan": 4.743, "hse06": 5.82, "dielectric_dependent_pbe0": 6.867, "dielectric_dependent_pbe0_with_vibrations": 6.683}, "cations": {"Al": {"anions_around": 4.35, "median_bond_angstrom": 1.793}, "Hf": {"anions_around": 6.65, "median_bond_angstrom": 2.139}}, "largest_force_left_ev_angstrom": 0.046, "structure_from_learned_potential": {"lattice_angstrom": [[10.991, 0.0, 0.0], [0.0, 10.991, 0.0], [0.0, 0.0, 10.991]], "sites_fractional": [["Al", 0.1361, 0.9908, 0.7273], ["O", 0.4941, 0.3355, 0.2952], ["O", 0.287, 0.9696, 0.6879], ["Hf", 0.5353, 0.3613, 0.4867], ["O", 0.6627, 0.0729, 0.968], ["Hf", 0.7334, 0.8661, 0.3512], ["O", 0.0309, 0.0569, 0.626], ["O", 0.261, 0.7887, 0.5281], ["Hf", 0.2431, 0.7274, 0.7659], ["O", 0.7484, 0.6722, 0.0808], ["O", 0.2175, 0.6919, 0.1315], ["O", 0.0999, 0.6624, 0.3728], ["O", 0.3886, 0.2278, 0.4789], ["Hf", 0.0026, 0.499, 0.6686], ["O", 0.0491, 0.3471, 0.5708], ["Al", 0.6204, 0.0168, 0.1049], ["O", 0.8687, 0.2229, 0.3586], ["Hf", 0.5531, 0.3719, 0.8555], ["O", 0.4819, 0.7143, 0.1517], ["O", 0.4468, 0.0133, 0.5164], ["Hf", 0.1312, 0.5354, 0.2377], ["O", 0.6469, 0.2325, 0.763], ["O", 0.6827, 0.4658, 0.7671], ["Hf", 0.7399, 0.6136, 0.8694], ["O", 0.3769, 0.6299, 0.6753], ["Al", 0.7872, 0.1655, 0.475], ["O", 0.8058, 0.001, 0.4655], ["Al", 0.6136, 0.0861, 0.8218], ["O", 0.0165, 0.7512, 0.9664], ["Hf", 0.381, 0.118, 0.6559], ["O", 0.087, 0.8376, 0.7449], ["O", 0.8911, 0.8759, 0.263], ["Hf", 0.2215, 0.4156, 0.9409], ["Al", 0.1097, 0.7314, 0.5166], ["Hf", 0.2012, 0.2926, 0.4859], ["O", 0.2362, 0.2444, 0.9874], ["Al", 0.0212, 0.5892, 0.9452], ["Al", 0.3639, 0.4681, 0.6855], ["O", 0.9347, 0.6255, 0.7974], ["O", 0.4359, 0.7764, 0.3799], ["O", 0.4621, 0.9736, 0.1031], ["O", 0.8892, 0.5742, 0.5546], ["Al", 0.9454, 0.2816, 0.2408], ["O", 0.208, 0.3705, 0.3049], ["O", 0.9745, 0.4451, 0.2756], ["Hf", 0.6352, 0.3124, 0.1396], ["Al", 0.3584, 0.8966, 0.4587], ["O", 0.0933, 0.4883, 0.0571], ["O", 0.6462, 0.4936, 0.1878], ["O", 0.9678, 0.6778, 0.1851], ["Al", 0.701, 0.8472, 0.6688], ["Al", 0.93, 0.9546, 0.5589], ["O", 0.1539, 0.1374, 0.4073], ["Al", 0.3473, 0.3457, 0.222], ["O", 0.6244, 0.194, 0.4574], ["O", 0.3736, 0.4401, 0.8433], ["Al", 0.7536, 0.33, 0.6836], ["O", 0.0493, 0.1785, 0.1633], ["O", 0.4852, 0.2836, 0.0298], ["O", 0.537, 0.5517, 0.4753], ["O", 0.3056, 0.4545, 0.5341], ["Hf", 0.864, 0.8322, 0.0752], ["Hf", 0.8318, 0.5486, 0.2048], ["O", 0.955, 0.2283, 0.9303], ["O", 0.48, 0.3575, 0.6652], ["O", 0.8024, 0.7977, 0.8963], ["O", 0.6177, 0.1446, 0.2072], ["O", 0.102, 0.0913, 0.843], ["Hf", 0.1814, 0.0693, 0.2482], ["Al", 0.8574, 0.3484, 0.9673], ["O", 0.3426, 0.1797, 0.2083], ["O", 0.9875, 0.9647, 0.0295], ["O", 0.2273, 0.2119, 0.6558], ["O", 0.1743, 0.5991, 0.8696], ["O", 0.7055, 0.8919, 0.1466], ["Hf", 0.7172, 0.6069, 0.5276], ["O", 0.2777, 0.8246, 0.9128], ["Al", 0.0199, 0.7926, 0.3065], ["Al", 0.4575, 0.8673, 0.2365], ["O", 0.8625, 0.8713, 0.6791], ["Al", 0.9384, 0.7926, 0.803], ["O", 0.127, 0.8923, 0.2348], ["Al", 0.3534, 0.6197, 0.1629], ["O", 0.8891, 0.3734, 0.765], ["O", 0.6969, 0.3385, 0.9677], ["O", 0.6175, 0.967, 0.7214], ["O", 0.2142, 0.0286, 0.0564], ["Hf", 0.1581, 0.8471, 0.0451], ["O", 0.8307, 0.3349, 0.1381], ["O", 0.6825, 0.7957, 0.5133], ["Hf", 0.3728, 0.6289, 0.4739], ["O", 0.5741, 0.9506, 0.3189], ["O", 0.5776, 0.5631, 0.9492], ["O", 0.445, 0.1244, 0.8355], ["O", 0.3413, 0.9718, 0.3136], ["Hf", 0.3736, 0.1282, 0.0128], ["O", 0.6899, 0.6883, 0.7062], ["O", 0.317, 0.5744, 0.3116], ["Al", 0.0564, 0.1172, 0.0008], ["O", 0.1294, 0.6267, 0.632], ["O", 0.8758, 0.5116, 0.9823], ["Al", 0.5997, 0.6191, 0.0965], ["O", 0.7053, 0.4058, 0.5415], ["O", 0.7631, 0.6569, 0.3436], ["O", 0.1137, 0.384, 0.7966], ["Hf", 0.0151, 0.2262, 0.7315], ["O", 0.0102, 0.8457, 0.4706], ["O", 0.3331, 0.4671, 0.1099], ["Hf", 0.4861, 0.1191, 0.3506], ["O", 0.8419, 0.2035, 0.6228]]}, "structure_after_r2scan": {"lattice_angstrom": [[11.283, 0.012, -0.006], [0.012, 10.79, 0.013], [-0.006, 0.013, 10.928]], "sites_fractional": [["Al", 0.1373, 0.9956, 0.7243], ["O", 0.4933, 0.3374, 0.2985], ["O", 0.2844, 0.9529, 0.6969], ["Hf", 0.5388, 0.3597, 0.4895], ["O", 0.6688, 0.0754, 0.9667], ["Hf", 0.7333, 0.8666, 0.3492], ["O", 0.0311, 0.0603, 0.624], ["O", 0.2571, 0.7865, 0.5147], ["Hf", 0.2409, 0.7367, 0.7647], ["O", 0.7448, 0.6729, 0.0757], ["O", 0.2175, 0.6904, 0.1379], ["O", 0.0935, 0.6595, 0.3666], ["O", 0.3969, 0.2258, 0.4862], ["Hf", 0.003, 0.4995, 0.6685], ["O", 0.0549, 0.3401, 0.5774], ["Al", 0.6217, 0.0171, 0.102], ["O", 0.8704, 0.2216, 0.3622], ["Hf", 0.5535, 0.3854, 0.8536], ["O", 0.479, 0.7112, 0.147], ["O", 0.4393, 0.0016, 0.5113], ["Hf", 0.1319, 0.5283, 0.2391], ["O", 0.6412, 0.2374, 0.7617], ["O", 0.6878, 0.473, 0.7626], ["Hf", 0.7446, 0.618, 0.8713], ["O", 0.3725, 0.6373, 0.6741], ["Al", 0.7843, 0.1664, 0.4765], ["O", 0.8058, 0.0004, 0.4684], ["Al", 0.6124, 0.0892, 0.8229], ["O", 0.017, 0.7523, 0.9669], ["Hf", 0.3856, 0.098, 0.6595], ["O", 0.0842, 0.8412, 0.7461], ["O", 0.8888, 0.8835, 0.2657], ["Hf", 0.2202, 0.4177, 0.9392], ["Al", 0.1109, 0.7291, 0.5099], ["Hf", 0.2079, 0.2855, 0.4979], ["O", 0.2376, 0.2433, 0.9841], ["Al", 0.0227, 0.5888, 0.9441], ["Al", 0.3632, 0.4736, 0.6881], ["O", 0.9346, 0.6259, 0.7974], ["O", 0.4344, 0.7713, 0.3721], ["O", 0.468, 0.9745, 0.0972], ["O", 0.8847, 0.568, 0.5575], ["Al", 0.941, 0.2795, 0.2401], ["O", 0.2068, 0.364, 0.3111], ["O", 0.9734, 0.4443, 0.2698], ["Hf", 0.635, 0.3128, 0.1333], ["Al", 0.3519, 0.8918, 0.4429], ["O", 0.0955, 0.4893, 0.0577], ["O", 0.6472, 0.4942, 0.1865], ["O", 0.9584, 0.6856, 0.1817], ["Al", 0.7046, 0.8545, 0.6654], ["Al", 0.931, 0.956, 0.5579], ["O", 0.1721, 0.126, 0.4153], ["Al", 0.3474, 0.3508, 0.2325], ["O", 0.625, 0.1886, 0.4562], ["O", 0.3706, 0.4433, 0.8453], ["Al", 0.7522, 0.3321, 0.6866], ["O", 0.0507, 0.1812, 0.1661], ["O", 0.4907, 0.2847, 0.021], ["O", 0.5389, 0.5535, 0.4778], ["O", 0.3026, 0.4536, 0.5393], ["Hf", 0.866, 0.836, 0.0766], ["Hf", 0.8311, 0.5491, 0.2005], ["O", 0.9505, 0.2246, 0.9342], ["O", 0.4858, 0.3758, 0.6671], ["O", 0.8082, 0.8031, 0.8969], ["O", 0.6156, 0.1452, 0.2062], ["O", 0.0987, 0.0918, 0.8438], ["Hf", 0.1839, 0.0727, 0.2478], ["Al", 0.8552, 0.349, 0.9637], ["O", 0.3455, 0.1837, 0.2076], ["O", 0.9901, 0.9668, 0.0332], ["O", 0.2408, 0.1985, 0.6614], ["O", 0.1701, 0.5999, 0.8648], ["O", 0.7078, 0.8928, 0.1467], ["Hf", 0.7165, 0.6061, 0.5323], ["O", 0.2745, 0.8205, 0.9191], ["Al", 0.014, 0.7962, 0.3059], ["Al", 0.4603, 0.8655, 0.2293], ["O", 0.8625, 0.876, 0.6796], ["Al", 0.94, 0.7963, 0.8032], ["O", 0.1228, 0.8953, 0.2381], ["Al", 0.3517, 0.6182, 0.1653], ["O", 0.885, 0.3737, 0.7713], ["O", 0.6984, 0.3473, 0.9634], ["O", 0.6155, 0.9724, 0.7164], ["O", 0.2162, 0.0277, 0.0579], ["Hf", 0.1552, 0.8454, 0.0487], ["O", 0.826, 0.3304, 0.1379], ["O", 0.6833, 0.7968, 0.5129], ["Hf", 0.3766, 0.6273, 0.474], ["O", 0.5731, 0.9468, 0.3167], ["O", 0.5784, 0.5675, 0.9446], ["O", 0.4471, 0.1138, 0.8379], ["O", 0.3429, 0.968, 0.299], ["Hf", 0.3737, 0.1302, 0.0133], ["O", 0.6949, 0.6953, 0.7086], ["O", 0.3185, 0.5643, 0.3138], ["Al", 0.0568, 0.1182, 0.0026], ["O", 0.1261, 0.6269, 0.6293], ["O", 0.8804, 0.5132, 0.9873], ["Al", 0.5994, 0.6203, 0.0941], ["O", 0.7059, 0.4016, 0.5398], ["O", 0.7632, 0.6577, 0.3432], ["O", 0.1058, 0.3799, 0.8025], ["Hf", 0.0044, 0.2244, 0.7375], ["O", 0.0091, 0.8442, 0.4711], ["O", 0.3307, 0.4636, 0.1103], ["Hf", 0.4874, 0.118, 0.35], ["O", 0.8378, 0.2025, 0.6267]]}, "run_times": ["r²SCAN and HSE06 on the channel in our DFT code, 2 runs (3 to 12 atoms): 8 to 30 s each on 16 vCPUs (AMD EPYC, Intel Xeon).", "melt, quench and vibrations of the glass with PET-MAD, 6 runs (110 atoms): 1,183 to 3,055 s each on 4 vCPUs (AMD EPYC, Intel Xeon).", "r²SCAN relaxation of the glass in our DFT code, 6 runs (110 atoms): 103 to 421 s each on 16 vCPUs (AMD EPYC, Intel Xeon).", "levels of the glass in our DFT code, once with HSE06 and twice with dielectric-dependent PBE0, 6 runs (110 atoms): 289 to 497 s each on 16 vCPUs (AMD EPYC).", "melt and quench of the film with PET-MAD, 16 runs (133 atoms): 1,150 to 2,644 s each on 4 vCPUs (AMD EPYC, Intel Xeon).", "relaxation of the sheet on the film with PET-MAD and D3, 16 runs (169 atoms): 269 to 745 s each on 4 vCPUs (AMD EPYC, Intel Xeon).", "r²SCAN+rVV10 relaxation of the stack in our DFT code, 16 runs (169 atoms): 70 to 185 s each on 16 vCPUs (AMD EPYC, Intel Xeon)."]}